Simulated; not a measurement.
{"formula": "MgZnO2", "space_group": "Pmc2_1", "property": "shifts of the vibrations at Γ with pressure", "method": {"name": "harmonic modes at Γ, from force constants by perturbation theory in r²SCAN, in cells with 2% less and more volume, with the shape and atoms relaxed", "program": "The DFT code, with our own scripts for the modes and their slopes", "known_error": "In our tests on 14 insulators without moments, half of 62 measured slopes, all under 10 cm⁻¹ per GPa, were met within 0.4, and nine in ten within 1.1."}, "notes": ["A Grüneisen parameter is −d ln ν/d ln V, and a slope is that times the frequency over the bulk modulus, both at zero pressure and 0 K.", "In our tests, two codes' Grüneisen parameters differed by up to 0.15 for lines above 170 cm⁻¹, and mostly by up to 0.4 for those from 90 to 150, and none under 90 was compared. For a line near 90 cm⁻¹ that pressure softens fast, they were −5.9 and −4.4.", "Polar modes are taken at their transverse frequencies.", "The remaining notes are on the crystal's structure and ground state.", "The gap in r²SCAN is typically 20 to 30% too narrow, by our tests."], "values": {"highest_mode_slope_cm-1_per_GPa": 5.0, "highest_mode_gruneisen_parameter": 1.21, "least_gruneisen_parameter_of_modes_from_50_cm-1": -1.1, "modes": [{"frequency_cm-1": 99, "symmetry": "A2", "allowed_in": "Raman", "gruneisen_parameter": -1.1, "slope_cm-1_per_GPa": -0.8, "kinetic_energy_and_motion": "Zn 85%"}, {"frequency_cm-1": 122, "symmetry": "A1", "allowed_in": "Raman and infrared", "gruneisen_parameter": -0.6, "slope_cm-1_per_GPa": -0.5, "kinetic_energy_and_motion": "Zn 69%, O 18%"}, {"frequency_cm-1": 151, "symmetry": "A2", "allowed_in": "Raman", "gruneisen_parameter": -1.0, "slope_cm-1_per_GPa": -1.1, "kinetic_energy_and_motion": "Mg 61%, O 37%"}, {"frequency_cm-1": 158, "symmetry": "B2", "allowed_in": "Raman and infrared", "gruneisen_parameter": 0.1, "slope_cm-1_per_GPa": 0.1, "kinetic_energy_and_motion": "Zn 76%"}, {"frequency_cm-1": 191, "symmetry": "B1", "allowed_in": "Raman and infrared", "gruneisen_parameter": -0.22, "slope_cm-1_per_GPa": -0.3, "kinetic_energy_and_motion": "Mg 40%, Zn 36%, O 24%"}, {"frequency_cm-1": 236, "symmetry": "A1", "allowed_in": "Raman and infrared", "gruneisen_parameter": 0.46, "slope_cm-1_per_GPa": 0.8, "kinetic_energy_and_motion": "Mg 40%, Zn 38%, O 22%"}, {"frequency_cm-1": 297, "symmetry": "B2", "allowed_in": "Raman and infrared", "gruneisen_parameter": 0.77, "slope_cm-1_per_GPa": 1.7, "kinetic_energy_and_motion": "Zn 41%, Mg 34%, O 25%"}, {"frequency_cm-1": 345, "symmetry": "A1", "allowed_in": "Raman and infrared", "gruneisen_parameter": 1.16, "slope_cm-1_per_GPa": 2.9, "kinetic_energy_and_motion": "Mg 43%, Zn 31%, O 26%"}, {"frequency_cm-1": 366, "symmetry": "B2", "allowed_in": "Raman and infrared", "gruneisen_parameter": 0.85, "slope_cm-1_per_GPa": 2.3, "kinetic_energy_and_motion": "Mg 51%, O 27%, Zn 22%"}, {"frequency_cm-1": 417, "symmetry": "A2", "allowed_in": "Raman", "gruneisen_parameter": 2.08, "slope_cm-1_per_GPa": 6.4, "kinetic_energy_and_motion": "O 87%; stretches Zn–O"}, {"frequency_cm-1": 429, "symmetry": "A1", "allowed_in": "Raman and infrared", "gruneisen_parameter": 1.47, "slope_cm-1_per_GPa": 4.6, "kinetic_energy_and_motion": "O 72%, Mg 23%; stretches Zn–O"}, {"frequency_cm-1": 430, "symmetry": "B1", "allowed_in": "Raman and infrared", "gruneisen_parameter": 1.86, "slope_cm-1_per_GPa": 5.9, "kinetic_energy_and_motion": "O 85%; stretches Zn–O"}, {"frequency_cm-1": 451, "symmetry": "B2", "allowed_in": "Raman and infrared", "gruneisen_parameter": 1.62, "slope_cm-1_per_GPa": 5.4, "kinetic_energy_and_motion": "O 68%, Mg 28%; stretches Zn–O and Mg–O"}, {"frequency_cm-1": 477, "symmetry": "A1", "allowed_in": "Raman and infrared", "gruneisen_parameter": 1.7, "slope_cm-1_per_GPa": 6.0, "kinetic_energy_and_motion": "O 76%, Mg 21%; stretches Mg–O and Zn–O"}, {"frequency_cm-1": 501, "symmetry": "B2", "allowed_in": "Raman and infrared", "gruneisen_parameter": 1.63, "slope_cm-1_per_GPa": 6.0, "kinetic_energy_and_motion": "O 61%, Mg 38%; stretches Mg–O"}, {"frequency_cm-1": 517, "symmetry": "A1", "allowed_in": "Raman and infrared", "gruneisen_parameter": 1.74, "slope_cm-1_per_GPa": 6.6, "kinetic_energy_and_motion": "O 67%, Mg 33%; stretches Mg–O"}, {"frequency_cm-1": 535, "symmetry": "B2", "allowed_in": "Raman and infrared", "gruneisen_parameter": 1.26, "slope_cm-1_per_GPa": 4.9, "kinetic_energy_and_motion": "O 93%; stretches Mg–O"}, {"frequency_cm-1": 548, "symmetry": "A2", "allowed_in": "Raman", "gruneisen_parameter": 1.84, "slope_cm-1_per_GPa": 7.4, "kinetic_energy_and_motion": "O 62%, Mg 38%; stretches Mg–O"}, {"frequency_cm-1": 554, "symmetry": "B2", "allowed_in": "Raman and infrared", "gruneisen_parameter": 1.36, "slope_cm-1_per_GPa": 5.5, "kinetic_energy_and_motion": "O 88%; stretches Zn–O and Mg–O"}, {"frequency_cm-1": 555, "symmetry": "B1", "allowed_in": "Raman and infrared", "gruneisen_parameter": 1.83, "slope_cm-1_per_GPa": 7.4, "kinetic_energy_and_motion": "O 64%, Mg 36%; stretches Mg–O"}, {"frequency_cm-1": 558, "symmetry": "A1", "allowed_in": "Raman and infrared", "gruneisen_parameter": 1.21, "slope_cm-1_per_GPa": 5.0, "kinetic_energy_and_motion": "O 93%; stretches Mg–O and Zn–O"}], "bulk_modulus_GPa": 136, "percent_change_of_axes_for_1_percent_of_volume": {"a": 0.29, "b": 0.32, "c": 0.39}}, "structure": {"cell": {"a": 3.265, "b": 5.614, "c": 5.153}, "sites": [["Mg", "2a", 0, 0.1706, 0], ["Zn", "2b", 0.5, 0.3329, 0.5002], ["O", "2a", 0, 0.1638, 0.6163], ["O", "2b", 0.5, 0.3324, 0.1146]], "relaxed_in": "r²SCAN", "starting_structure": "an ordered model of a disordered alloy, made by putting other elements into a structure from the Materials Project or the Crystallography Open Database and relaxing it with the learned potential PET-OMat"}, "ground_state": {"method": "r²SCAN", "program": "dft", "energy_above_hull_meV_per_atom": 51, "magnetic_order": "none"}, "notes_on_the_results": {"notes": ["A separate calculation of its harmonic spectrum, by frozen waves, found no imaginary mode at its own wavevectors."]}, "run_times": {"this_property": ["r²SCAN relaxation in a fixed cell, 6 runs (8 atoms, 400 k-points): from 7 s (1 step) to 12 s (4 steps) on 16 vCPUs, summing to 57 s.", "r²SCAN DFPT Γ-point phonons with their ground state, 3 runs (8 atoms, 160 k-points): 13 to 16 s each on 16 vCPUs (AMD EPYC), summing to 43 s.", "Together these used 27 vCPU-minutes."]}}